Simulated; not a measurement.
{"formula": "Sr4SbAs", "space_group": "P4/mmm", "property": "orbital make-up of the electronic states", "method": {"name": "r²SCAN+rVV10, with Löwdin's projections of the states", "program": "our DFT code", "known_error": "In our tests on 61 crystals, our DFT code and VASP agreed within 0.05 eV on a centre and 1 point on a share nine times in ten, but another choice of orbitals often changes a share by 10 to 60% of itself, and typically moves a centre by 0.1 eV, or by 0.3 for an early metal's d and 0.7 for a metal's p."}, "notes": ["Our DFT code projects the states on free atoms' orbitals, made orthogonal by Löwdin's method, and our own script averages over energy, so counts and shares are approximate.", "A shell's centre is the mean energy of the middle 80% of its filled states, over all its element's atoms, and its marks are the means around their 10% and 90% points. Its count includes its share of the bonds, so a formally empty shell has one too.", "Energies are from the Fermi level, and states are counted down to −17 eV. A shell may have gaps between its marks, so its centre is a mean and needn't be a level. Weight in a distant band can pull a mark far out, and the centre too.", "Densities of states are of both spins, and are converged to about 5%, except beside narrow peaks and in dips. Those at the Fermi level are averaged over about 0.1 eV, so beside a steep edge they take in its tail.", "The rest of the states lies in shells that aren't named, such as most elements' outer s, or in no orbital, as between the atoms. Most metals' empty p shells aren't projected on, so their neighbours' counts and shares take in part of that weight.", "The empty d shell of Sr is projected on for the shares, and not for the counts.", "The d shell of Sr is wide enough to take in part of the neighbours' states, so its weight at the Fermi level can be too high.", "These states are calculated without spin–orbit coupling, which would split Sb 5p."], "values": {"filled_shells": {"Sb 5s": {"electrons_per_atom": 1.8, "centre_eV": -9.68, "lower_mark_eV": -9.8, "upper_mark_eV": -9.4}, "Sb 5p": {"electrons_per_atom": 4.9, "centre_eV": -2.82, "lower_mark_eV": -3.6, "upper_mark_eV": -2.4}, "As 4s": {"electrons_per_atom": 1.8, "centre_eV": -10.95, "lower_mark_eV": -11.0, "upper_mark_eV": -10.8}, "As 4p": {"electrons_per_atom": 4.9, "centre_eV": -2.93, "lower_mark_eV": -3.6, "upper_mark_eV": -2.5}}, "states_at_the_fermi_level_per_eV_per_atom": 0.44, "mean_states_per_eV_per_atom_in_ranges_from_the_fermi_level": {"−1.5 to 0 eV": 0.22, "−0.3 to 0 eV": 0.47, "0 to 0.3 eV": 0.44, "0 to 1.5 eV": 0.81}, "shares_at_the_fermi_level_percent": {"Sr 4d": 80, "As 4p": 3, "Sb 5p": 3, "As 4s": 1, "Sb 5s": 1, "the rest": 12}, "states_at_the_fermi_level_per_eV_per_atom_of_its_element": {"Sr 4d": 0.52, "Sb 5s": 0.026, "Sb 5p": 0.069, "As 4s": 0.032, "As 4p": 0.075}}, "structure": {"cell": {"a": 5.354, "c": 7.625}, "sites": [["Sr", "4i", 0, 0.5, 0.2632], ["Sb", "1a", 0, 0, 0], ["As", "1d", 0.5, 0.5, 0.5]], "relaxed_in": "r²SCAN+rVV10", "starting_structure": "a calculated one from the Alexandria database"}, "ground_state": {"method": "r²SCAN+rVV10", "program": "our DFT code", "energy_above_hull_meV_per_atom": 107, "magnetic_order": "none"}, "notes_on_the_results": {"notes": ["Within 1.5 eV of the Fermi level the density of states, per eV and atom and averaged over about 0.1 eV, is highest (1.78) at +1.45 eV. Unaveraged, it is under 0.002, as in a gap or a very light band, from about −2.28 to −0.88 eV."]}, "run_times": {"this_property": ["Our DFT code, r²SCAN+rVV10 single point with density of states, 2 runs (6 atoms, 245 k-points, 1,296-point k-mesh for the density of states): 14 to 18 s each on 16 vCPUs (Intel Xeon).", "Of these, the runs added for the analysis of the shells (methods run: r²SCAN+rVV10) used 4.8 vCPU-minutes.", "Of these, the runs added for the analysis of the Fermi level (methods run: r²SCAN+rVV10) used 3.7 vCPU-minutes.", "A calculation may also rest on runs that weren't added for it."]}}